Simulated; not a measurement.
{"formula": "MnHfSb2O8", "space_group": "Cmmm", "property": "magnetic ordering temperature, exchange couplings and magnons", "method": {"name": "r²SCAN+U (U = 1.7 eV on Mn) fit to collinear orders' energies, with a classical Monte Carlo", "program": "The DFT code and UppASD 6.0.2", "known_error": "On oxides and fluorides with a U it was mostly too low, and came within a quarter of the measured ordering temperature for 7 of 9 in our first test but only 1 of 11 in a second, where it gave 0.1 to 2 times the measured one, and it was far too high for a ferromagnetic iodide."}, "notes": ["These values belong to the calculated collinear order, which may well not be the real one, and another order would have others.", "The couplings are from the energies of collinear orders, with the relaxed crystal held. 10 runs were made, in cells of up to 24 atoms. The k-meshes have 72 points.", "They are fitted to E = −Σ J e·e over pairs of unit vectors, so a positive J favours parallel spins. There are 5 couplings, out to 9.2 Å, which take in those of longer bonds. The fit has no separate term for one bond within that reach, at 6.90 Å, so its coupling is either missing or taken in by others. They have as many terms as there are energies, so nothing tests the fit.", "The model leaves out anisotropy, which can hold a collinear order against a small gain.", "The Curie–Weiss temperature is much rougher than an ordering temperature, and can have the wrong sign where couplings compete.", "A coupling's neighbours are the number of such pairs that an atom of its first site has, on average.", "With the same couplings, quantum spins S would have mean-field and Curie–Weiss temperatures (S + 1)/S times as large as these classical ones.", "With a U the couplings and magnons may still be too strong. Classical spins order too low, which can hide that in the temperature.", "The values leave out spin–orbit coupling.", "The remaining notes are on the crystal's structure and ground state.", "In our tests on oxides of divalent Mn or Ni, the gap in r²SCAN with a U was mostly too narrow, by up to 1.8 eV.", "r²SCAN+U can choose the wrong magnetic order, or give one to a crystal that really has none."], "caution": "Some of these results are doubtful; see the notes after them.", "structure": {"cell": {"a": 6.668, "b": 6.902, "c": 6.286}, "sites": [["Mn", "2a", 0, 0, 0], ["Hf", "2d", 0, 0, 0.5], ["Sb", "4l", 0, 0.5, 0.2463], ["O", "4i", 0, 0.3145, 0], ["O", "4j", 0, 0.3108, 0.5], ["O", "8o", 0.2084, 0, 0.261]], "relaxed_in": "r²SCAN+U (U = 1.7 eV on Mn)", "starting_structure": "a calculated one from the Alexandria database"}, "values": {"neel_temperature_K": null, "mean_field_temperature_K": null, "curie_weiss_temperature_K": -36, "model_keeps_the_order": false, "magnon_bandwidth_meV": null, "mean_spins_with_what_they_induce_μB": {"Mn": 5.0}, "chief_couplings": [{"pair": "Mn–Mn", "distance_Å": 4.8, "neighbours": 4, "spins": "half opposed", "J_meV": -0.88}, {"pair": "Mn–Mn", "distance_Å": 6.29, "neighbours": 2, "spins": "opposed", "J_meV": -0.6}, {"pair": "Mn–Mn", "distance_Å": 6.67, "neighbours": 2, "spins": "opposed", "J_meV": -2.29}, {"pair": "Mn–Mn", "distance_Å": 7.91, "neighbours": 8, "spins": "half opposed", "J_meV": 0.01}, {"pair": "Mn–Mn", "distance_Å": 9.16, "neighbours": 4, "spins": "parallel", "J_meV": -0.02}]}, "ground_state": {"method": "r²SCAN+U", "program": "dft", "energy_above_hull_meV_per_atom": 29, "magnetic_order": "antiferromagnetic"}, "notes_on_the_results": {"notes": ["All of one atom's couplings add up to: Mn +5.69 meV. In such a sum each counts as positive where it favours this order. In the model, parallel spins lie 7.5 meV per spin above this order, with the structure held.", "Cooled in UppASD, the model ends in a spiral or canted state, 0.18 meV per spin below this order. That gain is 5.9% of the cooled state's energy. In that state the Mn–Mn pairs at 4.80 Å that are parallel in this order have a mean cosine of −0.17, and the Mn–Mn pairs at 4.80 Å that are opposed in this order have a mean cosine of −0.17.", "In a classical Monte Carlo (UppASD) the cooled state orders at 11 K, against 23 K in mean field. Since that state isn't the collinear order that was calculated, neither of its temperatures is given as a value."]}, "run_times": {"this_property": ["r²SCAN+U single point, 10 runs (24 atoms, 72 k-points, spin-polarised): 11 to 17 s each on 16 vCPUs, summing to 2.4 min.", "UppASD, classical Heisenberg Monte Carlo temperature scan with the model's ground state (2 spins and 20 couplings per cell, supercells of some thousands of spins): 32 s on 16 vCPUs (Intel Xeon).", "Together these used 47 vCPU-minutes."]}}